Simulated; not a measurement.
{"formula": "C8H14ClNO", "space_group": "P2_1", "property": "refractive index and optical absorption", "method": {"name": "r²SCAN+rVV10 by independent particles, moved to HSE06's gap, without excitons, local fields, phonons or spin–orbit coupling", "program": "dft", "known_error": "In our tests on three crystals of molecules or rare-gas atoms the refractive index was 6 to 9% too high, partly because their relaxed cells are denser than the measured ones."}, "notes": ["Local fields, which are strong in a molecule or a molecular ion, would lower the index most along its bonds, and can halve the birefringence, though they hardly changed a carbonate's.", "The onsets rest on HSE06's gap, which is too narrow in such crystals, and leave out excitons, which lower a real edge and so take back much of that error, or reverse it. In our two tests, that gap lay 0.3 and 0.4 eV above the measured edge of absorption.", "The remaining notes are on the crystal's structure and ground state.", "In a crystal of molecules, the gap in r²SCAN+rVV10 was typically 35 to 45% narrower than by G₀W₀ in our tests."], "values": {"refractive_index_at_long_wavelengths": 1.69, "electronic_permittivity": 2.86, "refractive_index_at_589_nm": 1.72, "refractive_index_at_589_nm_by_polarisation": {"along b": 1.58, "at 51° from c": 1.76, "at 35° from a": 1.82}, "birefringence_at_long_wavelengths": 0.215, "birefringence_at_589_nm": 0.243, "abbe_number": 30, "onset_of_direct_absorption_at_1_per_μm_eV": 5.06, "onset_above_band_gap_eV": 0.0, "onset_of_direct_absorption_at_10_per_μm_eV": 5.12, "direct_absorption_at_589_nm_per_μm": 0, "efficiency_of_an_ideal_solar_cell_0.5_μm_thick_by_direct_absorption_percent": 0.0}, "structure": {"cell": {"a": 7.409, "b": 7.228, "c": 8.697, "beta": 105.99}, "sites": [["C", "2a", 0.0531, 0, 0.3439], ["C", "2a", 0.0531, 0.5128, 0.4037], ["C", "2a", 0.094, 0.5281, 0.5697], ["C", "2a", 0.1889, 0.5423, 0.324], ["C", "2a", 0.2786, 0.5734, 0.6504], ["C", "2a", 0.3724, 0.5903, 0.4066], ["C", "2a", 0.416, 0.6053, 0.5726], ["C", "2a", 0.4839, 0.1238, 0.6824], ["H", "2a", -0.0059, 0.4061, 0.7577], ["H", "2a", 0.0891, 0.9783, 0.6642], ["H", "2a", 0.0216, 0.7909, 0.9774], ["H", "2a", 0.091, 0.1313, 0.2981], ["H", "2a", 0.1795, 0.9404, 0.4237], ["H", "2a", 0.1746, 0.9434, 0.9837], ["H", "2a", 0.1524, 0.531, 0.1949], ["H", "2a", 0.2494, 0.6777, 0.8698], ["H", "2a", 0.3139, 0.4561, 0.8755], ["H", "2a", 0.3571, 0.1881, 0.607], ["H", "2a", 0.4443, -0.0062, 0.7291], ["H", "2a", 0.4699, 0.6231, 0.8708], ["H", "2a", 0.4429, 0.1421, 0.3581], ["H", "2a", 0.4583, 0.7126, 0.214], ["O", "2a", 0.1519, 0.8099, 0.9771], ["N", "2a", 0.3308, 0.5832, 0.8246], ["Cl", "2a", 0.2594, 0.2258, 0.0092]], "relaxed_in": "r²SCAN+rVV10", "starting_structure": "a measured one from the Crystallography Open Database"}, "ground_state": {"method": "r²SCAN+rVV10", "program": "dft", "energy_above_hull_meV_per_atom": 94, "magnetic_order": "none"}, "notes_on_the_results": {"notes": ["Every transition is moved up by 0.77 eV, which makes the least direct gap 5.06 eV, as in HSE06. That is also its band gap.", "The transition across r²SCAN+rVV10's least direct gap, at Γ, is allowed: its Kane energy 2|p|²/m is 1.62 eV, as a mean over polarisations.", "Some polarisation reaches 1 per μm at 5.06 eV, and at 5.47 eV all of them do, a spread of 0.41 eV. The first polarisation lies nearly perpendicular to the bc plane and the last at 12° from c, 74° apart.", "Up to 12 eV, the mean ε₂, smoothed by 0.1 eV, has a peak of 5.3 at 5.7 eV.", "The remaining notes are on the crystal's structure and ground state.", "Its volume ends 9% smaller than in the measured structure from which it began. The calculation leaves out thermal and zero-point expansion."]}, "run_times": {"this_property": ["HSE06 single point with band energies (50 atoms, 18 k-points, bands at 8 k-points): 38 s on 16 vCPUs (AMD EPYC).", "r²SCAN+rVV10 single point with independent-particle optics (50 atoms, 40 k-points, 178 bands, k·p interpolation between the k-points): 39 s on 16 vCPUs (AMD EPYC).", "r²SCAN+rVV10 single point with independent-particle optics (50 atoms, 40 k-points, 1 k-point for the optics, 73 empty bands): 28 s on 16 vCPUs (AMD EPYC).", "Together these used 28 vCPU-minutes."]}}